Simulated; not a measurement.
{"formula": "CsAgH2Cl4", "space_group": "I222", "property": "refractive index and optical absorption", "method": {"name": "r²SCAN+rVV10 by independent particles, moved to HSE06's gap, without excitons, local fields, phonons or spin–orbit coupling", "program": "dft", "known_error": "In our tests on 54 crystals with direct gaps over 1.2 eV, it missed the refractive index measured below the gap by 3% on average, while Abbe numbers were about a quarter too high, and absorption near the edge was often only half the measured."}, "notes": ["The onsets rest on HSE06's gap, which is too narrow in such halides, and leave out excitons, which lower a real edge and so take back part of that error. In our tests on five, that gap lay from 1.5 eV under the measured edge of absorption to 0.3 above it.", "The remaining notes are on the crystal's structure and ground state.", "r²SCAN+rVV10 puts Cu's and Ag's filled d levels too high, so such a compound's gap is typically 1 to 2 eV too narrow, and can close."], "values": {"refractive_index_at_long_wavelengths": 1.68, "electronic_permittivity": 2.84, "refractive_index_at_589_nm": 1.71, "refractive_index_at_589_nm_by_polarisation": {"along a": 1.76, "along b": 1.71, "along c": 1.65}, "birefringence_at_long_wavelengths": 0.108, "birefringence_at_589_nm": 0.115, "abbe_number": 44, "onset_of_direct_absorption_at_1_per_μm_eV": 5.48, "onset_above_band_gap_eV": 0.6, "onset_of_direct_absorption_at_10_per_μm_eV": 6.23, "direct_absorption_at_589_nm_per_μm": 0, "efficiency_of_an_ideal_solar_cell_0.5_μm_thick_by_direct_absorption_percent": 0.0}, "structure": {"cell": {"a": 5.821, "b": 7.895, "c": 8.773}, "sites": [["Cs", "2a", 0, 0, 0], ["Ag", "2c", 0, 0, 0.5], ["H", "4j", 0, 0.5, 0.1748], ["Cl", "8k", 0.1962, 0.3661, 0.8189]], "relaxed_in": "r²SCAN+rVV10", "starting_structure": "a calculated one from the Alexandria database"}, "ground_state": {"method": "r²SCAN+rVV10", "program": "dft", "energy_above_hull_meV_per_atom": 46, "magnetic_order": "none"}, "notes_on_the_results": {"notes": ["Every transition is moved up by 1.11 eV, which makes the least direct gap 5.05 eV, as in HSE06. The band gap in HSE06 is 4.88 eV, and without phonons nothing is absorbed between the two.", "The transition across r²SCAN+rVV10's least direct gap, at Γ, is weak: its Kane energy 2|p|²/m is 0.39 eV, as a mean over polarisations (0.00 along a, 1.2 along b and 0.00 along c). The first transition at that point whose mean Kane energy is 1 eV or more lies 0.46 eV higher.", "Direct absorption that is under 1 per μm, but can still matter in a thick piece, begins at the least direct gap of 5.05 eV.", "Some polarisation reaches 1 per μm at 5.11 eV, and at 5.72 eV all of them do, a spread of 0.62 eV. By axis, it is first reached at 5.51 eV along a, 5.11 eV along b and 5.72 eV along c.", "Up to 12 eV, the mean ε₂, smoothed by 0.1 eV, has peaks of 1.4 at 6.9 eV, 1.9 at 7.8 eV and 5.0 at 9.3 eV."]}, "run_times": {"this_property": ["HSE06 single point with band energies (8 atoms, 45 k-points, bands at 6 k-points): 20 s on 16 vCPUs (Intel Xeon).", "r²SCAN+rVV10 single point with independent-particle optics (8 atoms, 96 k-points, 48-point k-mesh for the optics, 67 bands, k·p interpolation between the k-points): 32 s on 4 vCPUs (Intel Xeon).", "r²SCAN+rVV10 single point with independent-particle optics (8 atoms, 96 k-points, 1 k-point for the optics, 19 empty bands): 26 s on 4 vCPUs (Intel Xeon).", "Together these used 9.2 vCPU-minutes."]}}